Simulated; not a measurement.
{"formula": "LaYSc", "space_group": "P4/nmm", "property": "relaxed structure and formation energy", "method": {"name": "r²SCAN", "program": "dft", "known_error": "On alloys and other crystals with few anions or none in our tests, it missed measured formation enthalpies by 0.05 eV per atom and volumes by 1.5% on average. Its competing phases and elements may have used any of our builds. Put on one zero, their energies agreed within 0.13 meV per atom in nine of ten, but about one magnetic run in fifty ended in another state."}, "notes": ["A learned potential took the relaxation's first steps, and DFT finished it. No distortion of lower symmetry was looked for, except any that an order of spins or orbitals brings, so the crystal may be unstable against one.", "The hull is built from a list of measured and predicted phases of these elements, in the same method. Most of those were relaxed by a learned potential and then loosely by DFT, which in a few left the potential's cell as it was.", "In our tests the cohesive energies of 22 transition metals missed by 0.4 eV per atom on average, and a compound carries its elements' errors in proportion.", "The states at the Fermi level are averaged over about 0.1 eV.", "The formation energy is relative to double hcp La, hcp Y (ferromagnetic in r²SCAN, unlike the real metal; the moments lower that metal by about 40 meV per Y atom) and hcp Sc (ferromagnetic in r²SCAN, unlike the real metal; the moments lower that metal by about 40 meV per Sc atom).", "Our list of phases has no other structure of this formula, so none was compared."], "caution": "Some of these results are doubtful; see the notes after them.", "structure": {"origin_choice": 2, "cell": {"a": 3.781, "c": 13.575}, "sites": [["La", "2c", 0.25, 0.25, 0.0961], ["Y", "2c", 0.25, 0.25, 0.7121], ["Sc", "2c", 0.25, 0.25, 0.4424]], "relaxed_in": "r²SCAN", "before_relaxation": {"source": "a calculated one from the Alexandria database", "space_group": "P4/nmm", "origin_choice": 2, "cell": {"a": 3.75, "c": 13.479}, "sites": [["La", "2c", 0.25, 0.25, 0.0945], ["Y", "2c", 0.25, 0.25, 0.7102], ["Sc", "2c", 0.25, 0.25, 0.4409]]}}, "values": {"formation_energy_eV_per_atom": 0.053, "energy_above_hull_meV_per_atom": 53, "cohesive_energy_eV_per_atom": 3.97, "band_gap_eV": 0.0, "states_at_fermi_level_per_eV_per_atom": 1.35, "unenhanced_sommerfeld_coefficient_mJ_per_K2_per_mol_of_atoms": 3.18, "density_g_per_cm3": 4.67, "volume_Å3_per_atom": 32.35, "magnetic_order": "antiferromagnetic", "kind_of_order_is_decided_in_this_method": false, "net_moment_μB_per_formula_unit": 0.0, "dimensions_of_bonding": 3, "is_polar": false, "nearest_neighbours_Å": {"Sc–Sc": 3.1, "Y–Sc": 3.4, "La–Y": 3.73}, "neighbours": {"La": "4 Y at 3.73 Å and 8 La (4 at 3.74 and 4 at 3.78 Å) [cuboctahedron]", "Y": "5 Sc (4 at 3.40 and 1 at 3.66 Å), 4 La at 3.73 Å and 4 Y at 3.78 Å", "Sc": "4 Sc at 3.10 Å and 5 Y (4 at 3.40 and 1 at 3.66 Å)"}, "lowest_mixture_of_other_formulas": [{"formula": "La", "share_of_atoms": 0.333}, {"formula": "Sc", "share_of_atoms": 0.333}, {"formula": "Y", "share_of_atoms": 0.333}], "energy_above_that_mixture_meV_per_atom": 53}, "notes_on_the_results": {"notes": ["The magnetic order is undecided, since the lowest states are too close to rank with confidence. DFT often gives a metal weak moments that the real one lacks, so this one's may not be real."]}, "run_times": {"relaxation_and_ground_state": ["The learned potential PET-MAD, first guess at the structure, which DFT may not use (6 atoms): 11 s on 4 vCPUs (AMD EPYC).", "r²SCAN single point, 7 runs: from 9 s (6 atoms, 256 k-points, light settings) to 50 s (12 atoms, 128 k-points, spin-polarised, light settings) on 4 vCPUs (AMD EPYC), summing to 3.6 min.", "r²SCAN single point, 4 runs (spin-polarised): from 16 s (12 atoms, 128 k-points, light settings) to 69 s (24 atoms, 72 k-points, light settings) on 16 vCPUs (AMD EPYC), summing to 2.1 min.", "r²SCAN relaxation, 2 runs (spin-polarised): 22 s (6 atoms, 196 k-points, 5 steps) and 31 s (12 atoms, 98 k-points, 4 steps) on 16 vCPUs (AMD EPYC).", "r²SCAN single point (6 atoms, 256 k-points, spin-polarised, light settings): 2.5 min on 4 vCPUs (AMD EPYC).", "r²SCAN single point with band energies (12 atoms, 242 k-points, bands at 77 k-points, spin-polarised): 36 s on 16 vCPUs (AMD EPYC).", "Together these used 82 vCPU-minutes."]}}